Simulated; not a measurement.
{"material": "amorphous SiO₂/largely crystalline HfO₂ with an oxide layer of 75% Sn and 25% Mg", "family": "dipole layers between amorphous silica and largely crystalline hafnia", "design": {"dopant": "Sn", "codopant": "Mg", "share": 25}, "added_cations_1e14_per_cm2": {"Mg": 1.81, "Sn": 5.44}, "method": "Learned potentials made this structure. NEP89 quenched the two films, and PET-MAD relaxed them, and then, with every mass set to 25 u, melted the middle of the stack at 5000 K, held it at 3200 K for 4.5 ps, cooled it to 1400 K in 9 ps and then to 100 K, and relaxed it. r²SCAN at 500 eV (PAW, Γ point, dipole correction) then relaxed it for up to 12 steps, towards 0.12 eV/Å. Atoms tagged 0 stayed where the potentials put them, and those tagged 2 moved as one body. The undoped stacks' and crystalline oxides' values were calculated beforehand in the DFT code, with the same PAW files. A threshold shift is the vacuum step of a blank, which is the same stack with a layer of HfO₂, less this stack's.", "check_against_measurements": "This method missed its check: for six elements, differences between mean shifts were 0.32 V off, where 0.25 was allowed and predicting no change gives 0.44. That supports a large change's direction, and not its size. The other quantities are unchecked. No measured shift was compared for Sn.", "limits": "There is no silicon channel, gate metal or fixed charge, and the layer was put at the interface by hand. The potentials have no explicit long-range electrostatics. PET-MAD's energies favour large dipoles more than r²SCAN's do, so it probably exaggerates differences between layers. The slab's free faces can set its gap. The melt's height is fixed by an assumed volume for each oxide, which the added thickness mostly repeats.", "note": "This is one small glass. Its step scatters from glass to glass by 0.6 to 1.2 V, depending on the layer, so only the mean of many is a prediction. A state's shares are as the DFT code divides it among the atoms, and another division would give other shares.", "zero_of_the_shifts": "The blank only adds HfO₂ to HfO₂, which should shift nothing, yet its vacuum step lies 0.26 ± 0.05 V from that of the stack with no layer, for an unknown cause. So the zero of these shifts is unsure by about that much, and those from the blank were mostly more negative than the measured ones. This layer's mean shift is negative from the blank and positive from the stack with no layer, so the calculation doesn't show which way it moves a threshold.", "threshold_shift_of_all_cells_V": {"mean": -0.098, "standard_error": 0.077, "cells": 116, "mean_from_the_stack_with_no_layer": 0.179}, "r2SCAN": {"vacuum_step_hafnia_less_silica_eV": -1.16, "slab_gap_eV": 2.162, "highest_filled_state_shares": {"Si": 0.0, "O": 0.95, "Hf": 0.05, "Mg": 0.0, "Sn": 0.0}, "lowest_empty_state_shares": {"Si": 0.01, "O": 0.58, "Hf": 0.07, "Mg": 0.01, "Sn": 0.34}, "threshold_shift_V": -0.384, "largest_force_left_eV_per_angstrom": 0.117, "dopants": {"Mg": {"effective_coordination_number": 4.08, "oxygen_bond_angstrom": 2.003, "share_of_its_oxygens_on_Si": 0.75, "share_of_its_oxygens_on_Hf": 0.38}, "Sn": {"effective_coordination_number": 5.06, "oxygen_bond_angstrom": 2.049, "share_of_its_oxygens_on_Si": 0.14, "share_of_its_oxygens_on_Hf": 0.73}}, "Si_O_Si_bridges": 42, "oxygens_on_one_Si": 13, "O_O_bonds": 0}, "structure_from_the_learned_potentials": {"cell_angstrom": [10.5, 10.5, 29.0], "elements": "Si O Si Si Si O O O O Si O O Si O O O O O Si O O Si O O Si Si O Si O Si O O O O Si O O Si O Si O O O Si Si O Si Si Si O Si O O O Si O O O O O O O O Si O O O O O Si O O Hf O Hf O O O O O O Hf O O O Hf Hf O Hf O O Hf Hf Hf O O Hf O Hf O O Hf Hf Hf O Hf O O O Hf O O Hf Hf Hf O O O O O O Hf O O Hf O O O O O O O O O O Hf O O Hf Hf O O O O Mg O O Sn O O Sn Mg O O Sn Sn O O Sn O O O Sn O O O", "tags": "0000100111000100000111001101100111011011100001101100001110011011110010002212121222122121222221112111211221222211221221211221112222211111121111111111111111111111111111", "positions_angstrom": [[8.664, 9.329, 6.366], [10.185, 8.838, 6.305], [7.684, 6.596, 6.219], [7.259, 2.282, 8.645], [7.414, 7.986, 11.786], [2.057, 10.131, 6.287], [5.978, 1.662, 7.852], [2.468, 5.49, 11.209], [3.171, 7.656, 15.378], [2.779, 2.345, 9.253], [9.453, 3.037, 5.373], [3.985, 9.291, 7.763], [4.941, 5.082, 6.393], [1.366, 0.302, 12.746], [10.035, 4.465, 7.622], [1.264, 8.725, 8.351], [8.048, 9.364, 7.886], [1.68, 3.224, 8.419], [7.469, 8.053, 8.686], [5.716, 5.012, 14.177], [3.729, 7.413, 9.933], [2.457, 0.4, 11.584], [6.226, 5.941, 5.876], [8.746, 0.332, 5.756], [5.24, 4.358, 9.31], [3.879, 6.297, 11.118], [8.416, 2.32, 7.53], [7.6, 2.017, 11.672], [4.124, 3.209, 9.48], [5.539, 1.998, 6.306], [4.389, 0.881, 6.035], [0.85, 7.465, 10.628], [7.881, 8.048, 10.235], [7.636, 1.631, 10.054], [3.386, 0.126, 7.077], [2.37, 1.796, 10.735], [0.313, 4.933, 9.987], [2.026, 5.938, 6.24], [8.843, 1.225, 12.372], [5.369, 10.057, 11.529], [6.73, 3.781, 9.113], [6.88, 1.986, 5.383], [7.811, 8.13, 5.618], [4.512, 8.522, 9.064], [0.859, 4.606, 8.536], [8.572, 3.614, 11.617], [9.584, 4.206, 12.719], [1.22, 8.806, 6.73], [0.919, 5.945, 11.069], [5.119, 5.302, 10.664], [9.922, 4.499, 5.993], [8.8, 5.603, 5.597], [1.813, 5.718, 7.841], [5.887, 7.891, 8.545], [7.982, 6.462, 17.018], [10.376, 5.708, 12.314], [5.945, 8.614, 11.999], [4.932, 5.23, 7.996], [3.539, 5.602, 5.774], [2.345, 9.662, 10.536], [9.112, 0.077, 14.838], [0.9, 5.006, 5.476], [4.973, 9.816, 9.998], [0.99, 8.941, 9.966], [10.292, 9.775, 10.656], [8.569, 8.648, 12.73], [4.967, 3.49, 6.082], [1.839, 7.519, 5.987], [7.177, 2.276, 15.528], [8.409, 1.913, 5.959], [7.998, 6.759, 7.834], [3.024, 1.074, 8.32], [6.434, 5.127, 22.102], [7.546, 3.377, 21.811], [1.509, 10.334, 18.886], [10.267, 10.375, 21.614], [4.522, 2.451, 15.2], [7.876, 1.628, 23.625], [4.132, 6.858, 12.603], [5.067, 1.624, 23.577], [10.266, 3.37, 21.609], [3.77, 10.374, 23.2], [1.198, 1.509, 17.658], [2.298, 10.374, 21.808], [7.547, 10.379, 21.812], [10.486, 0.966, 16.027], [1.182, 1.624, 22.09], [6.628, 6.982, 17.708], [1.184, 8.624, 22.093], [2.625, 8.625, 23.623], [2.625, 1.627, 23.616], [9.022, 3.374, 23.198], [1.184, 5.123, 22.092], [8.36, 3.032, 17.34], [4.006, 5.325, 19.206], [6.451, 0.602, 12.048], [6.435, 8.628, 22.1], [7.744, 4.891, 16.564], [3.102, 1.904, 16.538], [4.415, 5.31, 16.314], [5.018, 10.377, 21.617], [5.52, 6.813, 19.355], [9.171, 6.901, 13.919], [9.021, 10.377, 23.2], [7.878, 5.126, 23.627], [9.947, 10.181, 12.635], [10.319, 1.625, 23.57], [5.068, 5.126, 23.576], [2.296, 6.874, 21.809], [6.431, 1.628, 22.101], [6.148, 8.646, 19.979], [9.892, 3.001, 16.039], [3.77, 6.874, 23.201], [3.768, 3.374, 23.2], [5.305, 10.393, 19.482], [10.265, 6.873, 21.61], [5.068, 8.624, 23.573], [1.793, 4.162, 17.13], [2.625, 5.124, 23.622], [0.88, 8.644, 19.844], [6.238, 3.269, 17.769], [9.024, 6.875, 23.201], [7.878, 8.631, 23.627], [9.627, 3.394, 18.769], [1.022, 3.218, 18.994], [8.665, 4.877, 13.889], [5.017, 6.875, 21.617], [10.32, 5.123, 23.566], [5.017, 3.375, 21.618], [2.297, 3.376, 21.805], [10.32, 8.62, 23.569], [1.13, 5.145, 19.833], [1.598, 2.016, 15.225], [6.372, 5.094, 19.969], [1.21, 1.497, 20.018], [1.126, 7.927, 15.744], [1.38, 6.98, 17.684], [7.546, 6.878, 21.817], [5.119, 3.471, 19.44], [0.153, 6.829, 19.383], [2.553, 4.672, 14.233], [0.685, 9.597, 16.901], [3.566, 2.663, 18.434], [5.974, 10.241, 17.556], [6.911, 4.734, 12.616], [0.197, 8.438, 14.087], [6.045, 1.673, 19.95], [5.883, 3.87, 15.819], [8.714, 0.974, 17.281], [3.406, 10.203, 19.106], [7.335, 0.276, 15.902], [5.185, 1.707, 13.364], [0.301, 6.107, 15.228], [6.387, 2.902, 12.406], [2.981, 5.812, 17.609], [0.896, 4.058, 15.108], [8.328, 7.312, 15.674], [5.951, 9.589, 15.031], [4.63, 9.011, 16.466], [7.527, 6.538, 12.44], [9.143, 6.6, 18.176], [3.308, 10.472, 16.377], [3.952, 5.968, 14.35], [4.005, 0.266, 12.266], [4.13, 7.676, 17.947], [0.243, 3.33, 13.346]]}, "structure_after_r2SCAN": {"cell_angstrom": [10.5, 10.5, 29.0], "elements": "Si O Si Si Si O O O O Si O O Si O O O O O Si O O Si O O Si Si O Si O Si O O O O Si O O Si O Si O O O Si Si O Si Si Si O Si O O O Si O O O O O O O O Si O O O O O Si O O Hf O Hf O O O O O O Hf O O O Hf Hf O Hf O O Hf Hf Hf O O Hf O Hf O O Hf Hf Hf O Hf O O O Hf O O Hf Hf Hf O O O O O O Hf O O Hf O O O O O O O O O O Hf O O Hf Hf O O O O Mg O O Sn O O Sn Mg O O Sn Sn O O Sn O O O Sn O O O", "tags": "0000100111000100000111001101100111011011100001101100001110011011110010002212121222122121222221112111211221222211221221211221112222211111121111111111111111111111111111", "positions_angstrom": [[8.664, 9.329, 6.366], [10.185, 8.838, 6.305], [7.684, 6.596, 6.219], [7.259, 2.282, 8.645], [7.488, 7.968, 11.775], [2.057, 10.131, 6.287], [5.978, 1.662, 7.852], [2.532, 5.441, 11.119], [3.434, 7.572, 15.238], [2.782, 2.345, 9.25], [9.453, 3.037, 5.373], [3.985, 9.291, 7.763], [4.941, 5.082, 6.393], [1.428, 0.263, 12.749], [10.035, 4.465, 7.622], [1.264, 8.725, 8.351], [8.048, 9.364, 7.886], [1.68, 3.224, 8.419], [7.469, 8.053, 8.686], [5.975, 4.966, 14.045], [3.733, 7.399, 9.908], [2.507, 0.384, 11.576], [6.226, 5.941, 5.876], [8.746, 0.332, 5.756], [5.253, 4.344, 9.292], [3.926, 6.274, 11.069], [8.416, 2.32, 7.53], [7.681, 1.971, 11.606], [4.134, 3.2, 9.471], [5.539, 1.998, 6.306], [4.389, 0.881, 6.035], [0.914, 7.463, 10.642], [7.914, 8.073, 10.22], [7.687, 1.573, 10.004], [3.386, 0.126, 7.077], [2.396, 1.784, 10.735], [0.311, 4.953, 9.973], [2.026, 5.938, 6.24], [8.889, 1.174, 12.339], [5.421, 10.018, 11.534], [6.746, 3.77, 9.125], [6.88, 1.986, 5.383], [7.811, 8.13, 5.618], [4.512, 8.522, 9.064], [0.859, 4.606, 8.536], [8.704, 3.54, 11.544], [9.725, 4.111, 12.654], [1.22, 8.806, 6.73], [0.998, 5.933, 11.03], [5.174, 5.295, 10.632], [9.922, 4.499, 5.993], [8.8, 5.603, 5.597], [1.813, 5.718, 7.841], [5.887, 7.891, 8.545], [8.302, 6.332, 16.894], [10.505, 5.643, 12.29], [6.014, 8.582, 12.014], [4.932, 5.23, 7.996], [3.539, 5.602, 5.774], [2.384, 9.651, 10.524], [9.388, -0.035, 14.704], [0.9, 5.006, 5.476], [5.003, 9.79, 10.01], [1.03, 8.932, 9.955], [10.322, 9.762, 10.608], [8.655, 8.612, 12.713], [4.967, 3.49, 6.082], [1.839, 7.519, 5.987], [7.474, 2.156, 15.351], [8.409, 1.913, 5.959], [7.998, 6.759, 7.834], [3.024, 1.074, 8.32], [6.879, 4.977, 21.893], [7.991, 3.227, 21.603], [1.887, 10.186, 18.69], [10.712, 10.225, 21.405], [4.8, 2.422, 15.063], [8.321, 1.478, 23.417], [4.186, 6.831, 12.544], [5.512, 1.474, 23.369], [10.711, 3.22, 21.401], [4.215, 10.224, 22.992], [1.51, 1.376, 17.484], [2.742, 10.224, 21.6], [7.992, 10.229, 21.603], [10.814, 0.852, 15.861], [1.627, 1.474, 21.882], [6.926, 6.84, 17.534], [1.629, 8.474, 21.885], [3.07, 8.475, 23.415], [3.07, 1.477, 23.408], [9.467, 3.224, 22.99], [1.629, 4.973, 21.883], [8.681, 2.888, 17.202], [4.348, 5.188, 19.061], [6.502, 0.575, 12.026], [6.88, 8.478, 21.891], [8.071, 4.767, 16.427], [3.398, 1.848, 16.393], [4.684, 5.18, 16.175], [5.463, 10.227, 21.409], [5.855, 6.675, 19.188], [9.357, 6.822, 13.791], [9.466, 10.227, 22.992], [8.323, 4.975, 23.419], [10.019, 10.144, 12.593], [10.764, 1.475, 23.361], [5.513, 4.976, 23.368], [2.741, 6.724, 21.601], [6.876, 1.478, 21.892], [6.544, 8.504, 19.777], [10.192, 2.876, 15.89], [4.215, 6.723, 22.993], [4.213, 3.224, 22.992], [5.69, 10.251, 19.302], [10.71, 6.723, 21.401], [5.513, 8.474, 23.365], [2.111, 4.018, 16.972], [3.07, 4.974, 23.414], [1.303, 8.483, 19.647], [6.542, 3.141, 17.579], [9.469, 6.725, 22.993], [8.323, 8.481, 23.418], [9.96, 3.252, 18.611], [1.358, 3.076, 18.842], [8.798, 4.791, 13.799], [5.462, 6.725, 21.408], [10.765, 4.972, 23.358], [5.462, 3.225, 21.41], [2.742, 3.226, 21.596], [10.765, 8.47, 23.361], [1.519, 5.019, 19.63], [1.902, 1.928, 15.059], [6.744, 4.952, 19.761], [1.625, 1.344, 19.825], [1.388, 7.787, 15.556], [1.687, 6.833, 17.491], [7.991, 6.728, 21.608], [5.468, 3.334, 19.262], [0.505, 6.693, 19.205], [2.814, 4.558, 14.052], [1.013, 9.471, 16.703], [3.869, 2.558, 18.295], [6.324, 10.113, 17.372], [7.084, 4.691, 12.439], [0.406, 8.29, 13.917], [6.441, 1.534, 19.74], [6.224, 3.786, 15.648], [9.02, 0.851, 17.11], [3.789, 10.062, 18.909], [7.608, 0.161, 15.739], [5.244, 1.744, 13.215], [0.549, 5.968, 15.088], [6.458, 2.898, 12.242], [3.284, 5.669, 17.492], [1.168, 3.961, 14.954], [8.64, 7.233, 15.586], [6.251, 9.421, 14.893], [4.916, 8.902, 16.322], [7.663, 6.498, 12.354], [9.455, 6.468, 18.052], [3.659, 10.418, 16.222], [4.2, 5.867, 14.255], [4.053, 0.242, 12.248], [4.443, 7.542, 17.788], [0.426, 3.251, 13.218]]}, "run_times": ["melt and quench of 2 cells with the learned potential PET-MAD, 64 runs (166 atoms): 2,126 to 6,181 s each on 4 vCPUs (AMD EPYC, Intel Xeon).", "r²SCAN relaxation, 127 runs (166 atoms): 137 to 1,280 s each on 16 vCPUs (AMD EPYC, Intel Xeon).", "HSE06 single point, 4 runs (166 atoms): 487 to 764 s each on 16 vCPUs (AMD EPYC, Intel Xeon)."]}